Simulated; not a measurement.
{"formula": "Ti4FeRu3", "space_group": "Pmmm", "property": "magnetocrystalline anisotropy and orbital moments", "method": {"name": "r²SCAN with spin–orbit coupling, in the projected form, by second variation, summed by tetrahedra", "program": "dft", "known_error": "On 20 ferromagnetic metals in our tests, given their measured structures and orders, it had the measured easy direction for 16 and the anisotropy constant within a factor of two for 10, but another order can reverse its sign. r²SCAN has no unique form for spins that can tilt. On 60 random magnets with small cells, in the DFT code but with smearing, older PAW data and coarser k-meshes, the spin–orbit part in its multicollinear form, which we trust less, differed from the projected form's by a median of 21%, and had the other sign for 6. In the projected form, second variation came within 10% of self-consistent runs for 56 of the 58 of those that had both."}, "notes": ["The anisotropy is for 0 K, and includes the dipolar energy. We haven't tested the orbital moments against measurements.", "An element's sites are numbered as they come in the structure.", "The remaining notes are on the crystal's structure and ground state.", "r²SCAN puts the magnetic metals Cr, Fe and Co too low in energy beside many of their compounds, so one that has been made can seem unstable, most of all where that element is among its competing phases.", "A non-collinear magnetic order, of which none was calculated, may be lower.", "r²SCAN can give a metal moments that are too large, or that the real one lacks, and can choose the wrong order."], "values": {"anisotropy_constant_MJ_per_m3": 0.009, "anisotropy_energy_meV_per_magnetic_atom": 0.0063, "easy_axis": "b", "hard_axis": "a", "direction_is_clear_of_the_k_point_error": false, "orbital_moments_μB": {"spins along b": {"Ti1": -0.006, "Ti3": -0.004, "Fe": 0.018, "Ru2": 0.002}, "spins along c": {"Ti1": -0.009, "Ti3": -0.004, "Fe": 0.018, "Ru2": 0.002}}}, "structure": {"cell": {"a": 3.054, "b": 4.299, "c": 8.582}, "sites": [["Ti", "1a", 0, 0, 0], ["Ti", "1c", 0, 0, 0.5], ["Ti", "2r", 0, 0.5, 0.2433], ["Fe", "1f", 0.5, 0.5, 0], ["Ru", "1h", 0.5, 0.5, 0.5], ["Ru", "2s", 0.5, 0, 0.2475]], "relaxed_in": "r²SCAN", "starting_structure": "a calculated one from the Alexandria database"}, "ground_state": {"method": "r²SCAN", "program": "dft", "energy_above_hull_meV_per_atom": 11, "magnetic_order": "antiferromagnetic"}, "notes_on_the_results": {"notes": ["In the calculated order, spins are parallel out to 7.47 Å, and opposed in all of the Fe–Fe pairs at 8.58 Å and in none at 8.60 Å. The real crystal's pattern can be another.", "Spin–orbit coupling is added to the collinear state by second variation. In r²SCAN the spin moments within atomic spheres are Ti1 ±0.28, Ti3 ±0.17, Fe ±1.09, Ru2 ±0.05 μB.", "The easiest direction comes out as b. Spins along c cost 0.0063 meV per magnetic atom more, and along a, the hardest, 0.0310. The barrier between the first two is K = 0.0090 MJ/m³, to within about 0.0139 from the k-points and how they are summed. K is too near its error, so which direction is easier isn't settled.", "In meV per magnetic atom, the energy along c less that along b is made of +0.0036 from spin–orbit coupling in second variation with smearing, +0.0035 from removing the smearing and −0.0007 from the dipolar fields between the atoms (without a sample's shape). Half the change in each element's spin–orbit energy is Ti −0.0026, Fe +0.0088, Ru −0.0019. That splits what two elements cause together equally between them, and would add up to the first part if second order were exact. The shares leave out what removing the smearing adds, so they are at best a rough guide to which element causes the anisotropy.", "Orbital moments are means over a site's atoms, projected on orthogonalised (Löwdin) atomic orbitals, in second variation, and positive where parallel to the atom's spin.", "The dipolar part is summed over the spin density of the run without spin–orbit coupling. It leaves out each atom's field on itself, taking an atom to be all the points that lie nearest to it.", "In its projected form, r²SCAN sees the spin density only along the direction that is being tested, so a tilt of the spins away from that direction has no exchange field.", "The finest k-mesh has 1,600 points. The directions' energies are summed on it by tetrahedra, which have no smearing but converge more slowly with the k-mesh. The density, the spin and orbital moments and the elements' shares have a Gaussian smearing of 0.1 eV. The PAW data and the cutoff, of 561 eV, are the defaults of the DFT code."]}, "run_times": {"this_property": ["r²SCAN single point (16 atoms, 200 k-points, spin-polarised): 52 s on 8 vCPUs (Intel Xeon).", "NumPy and SciPy, dipolar sum over the spin density: 9 s on 8 vCPUs (Intel Xeon).", "r²SCAN single point with force-theorem magnetic anisotropy, continued from the converged state (16 atoms, 200 k-points, 1,600-point k-mesh for the non-self-consistent bands, spin-polarised): 7.0 min on 8 vCPUs (Intel Xeon).", "Together these used 64 vCPU-minutes."]}}